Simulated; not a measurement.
{"formula": "C2H5N3NaO4PS", "space_group": "P-1", "property": "band gap", "method": {"name": "HSE06, without phonons or spin–orbit coupling, but for the values that name the coupling", "program": "dft"}, "notes": ["HSE06's band edges were sought on its k-mesh, at points where the ground state's bands lie at or near their edges, and where its own levels pointed to a narrower gap. So a place that symmetry doesn't fix is usually taken from those bands, and is only rough.", "Coordinates of k are in the reciprocal axes of the conventional cell."], "caution": "The crystal's structure or ground state is in some doubt; see the notes after the results.", "structure": {"cell": {"a": 5.771, "b": 6.635, "c": 10.362, "alpha": 91.76, "beta": 94.12, "gamma": 107.23}, "sites": [["Na", "2i", -0.0342, 0.3417, 0.2796], ["C", "2i", 0.2488, 1.0104, 0.1498], ["C", "2i", 0.3127, 0.7114, 0.0247], ["P", "2i", 0.4953, 0.2196, 0.7264], ["O", "2i", 0.166, 0.1625, 0.1424], ["O", "2i", 0.2614, 0.6064, 0.9197], ["O", "2i", 0.3641, 0.6558, 0.6004], ["O", "2i", 0.3238, 0.607, 0.3376], ["N", "2i", 0.1907, 0.8553, 0.0511], ["N", "2i", 0.4001, 0.9896, 0.2497], ["N", "2i", 0.4889, 0.6985, 0.1146], ["H", "2i", 0.0561, 0.8583, 0.9803], ["H", "2i", 0.3426, 0.6522, 0.5052], ["H", "2i", 0.4209, 0.4102, 0.9057], ["H", "2i", 0.4557, 0.5564, 0.6184], ["H", "2i", 0.5368, 0.8826, 0.6832], ["S", "2i", 0.1667, 0.1235, 0.6432]], "relaxed_in": "r²SCAN+rVV10", "starting_structure": "a calculated one from the Materials Project"}, "values": {"band_gap_eV": 4.93, "gap_type": "indirect, but nearly direct", "valence_top_at": "zone-boundary point k = (0.5, 0, 0)", "conduction_bottom_at": "near k = (−0.34, 0.08, 0.54)", "least_direct_gap_eV": 4.96, "least_direct_gap_at": "zone-boundary point k = (0.5, 0, −0.5)", "band_gap_with_spin_orbit_eV": 4.93}, "ground_state": {"method": "r²SCAN+rVV10", "program": "dft", "energy_above_hull_meV_per_atom": 99, "band_gap_eV": 4.03, "magnetic_order": "none"}, "notes_on_the_results": {"notes": ["Spin–orbit coupling doesn't change the gap in r²SCAN on this structure, and so is taken not to change HSE06's.", "The remaining notes are on the crystal's structure and ground state.", "The crystal's relaxation moved far from the starting structure."], "on_the_method": {"known_error": "In our tests on crystals other than halides to which it gave 4 to 6 eV, HSE06 missed 14 measured band gaps by 0.4 eV on average, nearly always too narrow, and 28 edges of absorption by as much, either way."}}, "run_times": {"this_property": ["HSE06 single point with band energies (34 atoms, 18 k-points, bands at 8 k-points): 34 s on 16 vCPUs (AMD EPYC).", "r²SCAN single point, 2 runs (34 atoms): 7 s (24 k-points) and 18 s (120 k-points) on 16 vCPUs (AMD EPYC).", "r²SCAN single point with band energies, 2 runs (34 atoms, 24 k-points): 13 s (bands at 53 k-points) and 23 s (bands at 109 k-points) on 16 vCPUs (AMD EPYC).", "r²SCAN+SOC single point with band energies (34 atoms, 24 k-points, with a search for the band edges over many further k-points): 24 s on 16 vCPUs (AMD EPYC).", "Together these used 32 vCPU-minutes.", "Of these, the runs added for a study of the band edges with spin–orbit coupling (methods run: r²SCAN, r²SCAN+SOC) used 23 vCPU-minutes.", "A calculation may also rest on runs that weren't added for it."]}}